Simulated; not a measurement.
{"formula": "Cs2RbTlBi2", "space_group": "Ibam", "property": "effective masses", "method": {"name": "r²SCAN+rVV10 without spin–orbit coupling or phonons, as the bare bands' conductivity masses, averaged over each edge's carriers at 300 K", "program": "The DFT code and BoltzTraP2 26.3.1", "known_error": "In our tests on two lead chalcogenides, of whose gaps spin–orbit coupling takes much, masses without it were about four times the measured ones or more."}, "notes": ["A carrier's mass is the harmonic mean over directions.", "The distance to the next band is the least at one k-point, among the states within 0.1 eV of the edge.", "Coordinates of k are in the reciprocal axes of the conventional cell.", "The remaining notes are on the crystal's structure and ground state.", "Without spin–orbit coupling, the gap in r²SCAN+rVV10 of a compound of Pb, Bi or Po can be far wider than the real one, as it is in PbTe and Bi₂Te₃.", "With spin–orbit coupling a gap in r²SCAN+rVV10 is usually too narrow, so it needn't be nearer the real one than the gap without."], "caution": "Some of these results are doubtful; see the notes after them.", "structure": {"cell": {"a": 8.48, "b": 16.813, "c": 7.89}, "sites": [["Cs", "8j", 0.2354, 0.3333, 0], ["Rb", "4a", 0, 0, 0.25], ["Tl", "4b", 0.5, 0, 0.25], ["Bi", "8j", 0.1948, 0.6004, 0]], "relaxed_in": "r²SCAN+rVV10", "starting_structure": "a calculated one from the Alexandria database"}, "values": {"electron_mass_mₑ": 0.13, "electron_masses_by_direction_mₑ": {"along c": 0.11, "along a": 0.11, "along b": 0.17}, "electron_density_of_states_mass_mₑ": 0.12, "effective_density_of_conduction_states_at_300_K_per_cm3": 9.9e+17, "conduction_bottom_at": "Γ", "distance_to_the_next_conduction_band_eV": 0.39, "hole_mass_mₑ": 1.2, "hole_masses_by_direction_mₑ": {"along a": 0.56, "along c": 2.2, "along b": 4.7}, "hole_density_of_states_mass_mₑ": 2.3, "effective_density_of_valence_states_at_300_K_per_cm3": 8.8e+19, "valence_top_at": "near k = (0, 0.64, 0)", "distance_to_the_next_valence_band_eV": 0.0}, "ground_state": {"method": "r²SCAN+rVV10", "program": "dft", "energy_above_hull_meV_per_atom": 18, "magnetic_order": "none"}, "notes_on_the_results": {"notes": ["Spin–orbit coupling, which is left out, takes much of HSE06's gap, so the real masses may be far from these, and even several times lighter.", "With spin–orbit coupling HSE06 leaves little or no gap, so the real crystal may be a semimetal without these band edges.", "The remaining notes are on the crystal's structure and ground state.", "Spin–orbit coupling takes the ground state's density of states at the Fermi level from 0.00 to 0.03 per eV per atom."]}, "run_times": {"this_property": ["r²SCAN+rVV10 single point with band energies, 6 runs (12 atoms, 48 k-points): from 14 s (bands at 22 k-points) to 78 s (bands at 320 k-points) on 16 vCPUs (Intel Xeon), summing to 4.0 min.", "r²SCAN+rVV10 single point with band energies (12 atoms, 48 k-points, bands at 1 k-point): 24 s on 4 vCPUs (Intel Xeon).", "BoltzTraP2, band interpolation and Boltzmann transport (12 atoms, 6 bands, 634 irreducible k-points): 9 s on 4 vCPUs (AMD EPYC).", "Together these used 66 vCPU-minutes."]}}